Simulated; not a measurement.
{"material": "amorphous Hf₆₂La₃₈ oxynitride with 47% N", "nominal_atomic_percent": {"Hf": 25.15, "La": 15.41, "N": 27.94, "O": 31.5}, "how_its_cells_were_made": "The learned potential PET-MAD-S 1.6 cooled 6 melts of about 99 atoms (starting temperature 4500 K) at 98 to 300 K/ps, with its pressure corrected to DFT's, to 45% of their starting temperature, and then to 300 K in a few ps. VASP, in r²SCAN+rVV10 without spin, then relaxed each glass's atoms and volume at 0 K. Springs kept the hot anions from pairing. So fast a quench leaves more disorder than a real glass has, and the composition may really crystallise or unmix.", "cell": "Number 5 of 6. One cell's values scatter about the glass's.", "atoms_in_the_cell": {"Hf": 24, "La": 15, "N": 27, "O": 30}, "structure": {"method": "A learned potential's quench, last relaxed in r²SCAN+rVV10 by our DFT code.", "cubic_cell_side_angstrom": 11.332, "positions_angstrom": {"Hf": [[0.49, 1.15, 4.69], [4.16, 9.52, 10.5], [3.22, 10.74, 1.91], [3.45, 10.7, 7.52], [5.29, 4.41, 1.04], [5.67, 1.29, 0.96], [10.44, 10.56, 6.98], [5.78, 1.16, 6.32], [10.47, 10.58, 1.8], [2.92, 2.55, 7.11], [3.59, 1.64, 10.02], [6.74, 10.2, 8.37], [9.06, 2.5, 7.3], [1.49, 8.38, 8.42], [5.93, 10.55, 3.61], [7.42, 10.12, 0.61], [6.35, 7.05, 9.79], [5.49, 4.3, 6.81], [4.2, 5.43, 4.53], [10.67, 5.22, 3.23], [1.1, 0.15, 10.56], [10.48, 2.44, 1.95], [9.28, 0.55, 10.16], [8.82, 0.06, 4.39]], "La": [[5.19, 8.1, 6.1], [1.83, 9.24, 4.64], [1.21, 7.76, 0.93], [6.7, 2.85, 9.47], [8.49, 5.83, 6.87], [7.07, 3.34, 3.95], [0.88, 5.04, 6.39], [3.33, 5.43, 9.19], [8.97, 8.14, 3.86], [3.35, 2.34, 3.91], [9.54, 8.33, 9.57], [8.56, 5.11, 0.58], [5.0, 7.75, 2.22], [1.96, 4.13, 1.3], [11.32, 3.26, 9.74]], "N": [[3.9, 0.25, 0.14], [6.22, 6.13, 0.38], [3.42, 4.78, 6.31], [8.43, 10.23, 2.65], [4.78, 2.64, 8.08], [6.72, 3.15, 1.54], [2.84, 8.89, 6.83], [6.94, 0.85, 4.59], [4.09, 4.51, 2.68], [4.71, 2.98, 11.06], [10.15, 5.97, 5.05], [0.79, 10.9, 5.91], [9.06, 2.41, 9.35], [7.54, 3.68, 6.83], [10.37, 0.79, 3.21], [3.39, 8.84, 1.02], [7.28, 0.63, 11.07], [2.37, 9.92, 9.53], [10.6, 0.97, 0.34], [6.63, 9.05, 10.35], [5.15, 2.92, 5.22], [0.58, 3.24, 3.09], [9.2, 9.81, 5.55], [6.08, 5.72, 5.28], [1.78, 2.08, 10.83], [5.71, 10.29, 1.62], [5.49, 10.39, 6.64]], "O": [[9.18, 3.79, 2.72], [11.17, 8.99, 2.85], [5.79, 5.39, 8.57], [1.2, 10.47, 1.02], [0.31, 7.91, 10.17], [11.06, 0.23, 9.03], [9.92, 1.21, 5.97], [3.63, 7.27, 4.21], [1.79, 3.73, 8.32], [1.57, 6.43, 8.09], [9.47, 9.85, 0.06], [4.34, 7.64, 9.54], [1.94, 0.35, 3.44], [3.98, 9.89, 3.7], [9.47, 6.47, 2.11], [1.02, 6.02, 2.53], [10.28, 4.08, 7.45], [4.7, 0.98, 2.73], [2.44, 1.04, 8.37], [6.42, 8.62, 4.04], [10.77, 4.06, 0.52], [8.36, 6.27, 9.68], [7.19, 0.98, 7.79], [4.88, 10.94, 9.08], [2.39, 5.8, 11.22], [11.01, 8.75, 7.68], [8.79, 10.4, 8.62], [1.48, 2.65, 5.66], [6.99, 8.11, 7.84], [3.65, 0.86, 6.04]]}}, "density": {"method": "The volume that VASP's r²SCAN+rVV10 gave after the learned potential's quench.", "known_error": "It was 4% from the measured density (root mean square) in 45 oxide glasses and dense films.", "g_per_cm3": 8.24}, "thermal_conductivity": {"method": "Calculated by the harmonic theory of Allen and Feldman, in r²SCAN+rVV10 without spin, by our plane-wave PAW DFT code. That relaxed the cell's atoms again at its volume, to 0.003 eV/Å, and found its force constants by perturbation theory, at 500 eV and Γ. They were interpolated to 4×4×4 wavevectors, with the long-ranged forces of the Born charges. A mode's diffusivity sums its couplings to the others by the heat flux, and we gave that sum's delta function a Gaussian's standard deviation of 0.97 meV, which is four spacings of the lower half of the modes. The modes have Bose–Einstein statistics, and the structure is frozen at every temperature. Anharmonicity, the long free paths of sound waves, any electrons' heat and a film's interfaces are left out.", "known_error": "It usually reads low, and it failed its check on films. For about 55 bulk oxide glasses at room temperature, it gave a median 0.8 of the measured value, and 0.65 to 1.1 for eight in ten. About a quarter of those were measured as diffusivities, which we multiplied by our own heat capacities. For 19 oxide and nitride films the median was 0.8 too, but that range was 0.5 to 1.6, and it predicted the changes between one laboratory's films no better than assuming none. In–Zn and In–Ga–Zn oxides read 0.45 to 0.75, and no oxide of Hf or Zr could be checked. Other temperatures are nearly unchecked, and the cold values can be much lower still, as Si₃N₄'s was at 100 K.", "cautions": ["Some of these results are doubtful; see the notes after them."], "at_300_k_w_per_m_k": 0.702, "along_x_y_and_z_at_300_k_w_per_m_k": [0.727, 0.689, 0.69], "by_temperature_w_per_m_k": {"100 K": 0.388, "150 K": 0.508, "200 K": 0.596, "250 K": 0.658, "300 K": 0.702, "400 K": 0.755, "500 K": 0.784, "600 K": 0.801}, "notes_on_the_results": {"cautions": ["In this cell, some interpolated modes away from Γ are imaginary, and are left out."]}}, "dielectric_response": {"method": "Perturbation theory in r²SCAN+rVV10 by our DFT code, on a shifted 2×2×2 mesh, with the ions' part from the harmonic modes at Γ. One soft mode can dominate that part in a cell.", "known_error": "These weren't themselves checked against measurements. In 356 oxide cells both constants were a median 2% above those of a method in VASP, whose static constant erred by about 25% against measured oxides. That one was 1.6 to 1.8 times too high for five of nine films with much La or Zr, and only 0.4 to 0.6 of the four highest measured constants, those of Nb₂O₅, SrTa₂O₆, LaLuO₃ and a bismuth borate.", "electronic_dielectric_constant": 5.62, "static_dielectric_constant": 29.6, "mean_born_charges_e": {"Hf": 4.44, "La": 4.22, "N": -3.25, "O": -2.74}}, "notes_on_the_results": {"remarks": ["1 of the 6 melts showed Bragg peaks at first, and ended amorphous only when cooled again, faster."]}, "run_times": ["r²SCAN+rVV10 relaxation, perturbation theory with a field and Allen–Feldman sums in our DFT code (96 atoms): 903 s on 16 vCPUs (AMD EPYC)."]}